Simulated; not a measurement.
{"material": "Cmcm YSi(111) on Pm-3m Fe₄N(110)", "family": "joints between two conductors", "design": {"substrate": "Fe4N", "film": "YSi", "fit": 1}, "method": "One abrupt interface between two stoichiometric slabs in vacuum, at 0 K, with the film strained to the substrate. Indices are on the axes of each space group's standard setting. Each crystal was relaxed beforehand in r²SCAN+rVV10 in VASP. The learned potential PET-MAD ranked its faces and endings, and with D3 chose the arrangement, and but for magnetic metals and some other magnets set the film's thinning and inner displacements and each slab's far face, which DFT holds as they are. r²SCAN+rVV10 in our DFT code (PAW, 480 eV, dipole correction) relaxed up to 6 Å on each side of the interface, and the same atoms of each slab alone, for up to three pairs of endings. The values are those of the pair with the highest work of separation less the cost of its two cuts, which is the potential's less what the bare slabs gain in DFT.", "check_against_measurements": {"summary": "The works were compared with published values for 30 pairs. The 6 pairs of solid elements, whose values rest on estimated surface energies, were 0.27 J/m² off (root mean square), but the 24 of a metal on a carbide, nitride or boride, mostly measured as liquid drops and then raised by 28% (the median by which the solid metals' calculated surface energies exceed their liquids' measured surface tensions), were 1.3 J/m² too high on average, and their differences hardly beat predicting none (1.15 against 1.26 J/m²). The work functions of 41 faces, nearly all of elements, were 0.31 eV off, and 0.11 eV too low on average. Works between other compounds, and the distance, are unchecked. About a fifth of the library was added after this comparison: most of its magnets, ordered alloys and semimetals, every crystal of over 24 atoms, and those with Pr, Nd or a noble gas.", "properties": {"work of separation": {"bar": "missed, with an error in a change of 1.18 J/m², against a bar of 0.45 and 1.44 for predicting no change", "least_change_taken_as_resolved": "1.45 J/m²"}, "contact potential": {"bar": "missed, with an error in a change of 0.41 eV, against a bar of 0.30 and 0.82 for predicting no change", "least_change_taken_as_resolved": "0.45 eV"}}}, "warnings": ["r²SCAN often makes a magnetic metal's moments too large, as it may Fe₄N's.", "Nothing tests how far the two crystals would react in time, or whether this interface could be grown. Other faces, endings or oxygen contents can give very different values."], "substrate": {"formula": "Fe4N", "space_group": "Pm-3m", "lattice_lengths_A": [3.789, 3.789, 3.789], "face": "(110)", "cells_in_the_ending": 1, "outer_planes_before_relaxing": "Fe, Fe₂N at 1.3 Å, Fe₂ at 2.7 Å (the cut goes through a plane of Fe₂, and leaves it partly filled, with Fe)", "on_the_relaxed_bare_face": "each element's outermost atom lies at a depth of 0.0 Å for Fe and 0.8 Å for N", "bare_work_function_eV": 3.74}, "film": {"formula": "YSi", "space_group": "Cmcm", "lattice_lengths_A": [4.276, 10.526, 3.837], "face": "(111)", "cells_in_the_ending": 1, "outer_planes_before_relaxing": "YSi, YSi at 0.9 Å, YSi at 2.8 Å", "on_the_relaxed_bare_face": "each element's outermost atom lies at a depth of 0.0 Å for Si and 0.2 Å for Y", "note": "The lattice lengths are the unstrained crystal's, and the bare levels the strained film's.", "bare_work_function_eV": 3.66}, "fit": "2 cells of YSi(111) on 3 of Fe₄N(110), with [11-2] along [1-11], in 60.9 Å² and 115 atoms; the film is strained by +1.6% and −4.3% in the plane and +0.5% along its normal", "values": {"work_of_separation_J_per_m2": 3.04, "shortest_distance_across_A": 2.33, "contact_potential_eV": -0.08}, "standard_errors": {"work_of_separation_J_per_m2": 0.21, "contact_potential_eV": 0.14, "shortest_distance_across_A": 0.03}, "definitions": {"work_of_separation_J_per_m2": "The energy to part the interface into two relaxed slabs, with the film still strained.", "shortest_distance_across_A": "The shortest distance between an atom of the substrate and one of the film.", "contact_potential_eV": "The film's work function less the substrate's, on the bare faces that join.", "standard_errors": "Rough allowances for tied endings, a field in a slab, charge in r²SCAN's bands or a semimetal's gap on the k-mesh. They aren't statistical, and leave out the method's own error."}, "search": ["the learned potential PET-MAD, with D3's dispersion, relaxed 64 placings of 3 pairs of endings, and has a work of separation of 3.58 J/m² for this one", "Fe₄N ends, before relaxing and in one cell of its face, in Fe, Fe₂N at 1.3 Å, Fe₂ at 2.7 Å (the cut goes through a plane of Fe₂, and leaves it partly filled, with Fe)", "YSi ends, before relaxing and in one cell of its face, in YSi, YSi at 0.9 Å, YSi at 2.8 Å", "the potential has no spin, and was given Cr in place of Fe", "in the search, magnetic Fe₄N kept its bulk's structure throughout"], "other_endings": ["in the same DFT with Fe₄N ending in Fe₂, Fe₂N at 1.3 Å, Fe₂ at 2.7 Å, which ranks 0.07 J/m² behind: contact potential −0.36 eV and work of separation 2.69 J/m², with a bare work function of 4.02 eV for Fe₄N and Si–Fe nearest across (its joined cell's furthest atom, of Si, moved 1.68 Å; less sure, for a rearranged joined cell and the start of a reaction or of mixing)", "in the same DFT with Fe₄N ending in Fe₂N, Fe₂ at 1.3 Å, Fe₂N at 2.7 Å, which ranks 0.13 J/m² behind: contact potential −0.35 eV and work of separation 2.62 J/m², with a bare work function of 4.01 eV for Fe₄N and Y–N nearest across (its joined cell's furthest atom, of Fe, moved 0.97 Å)", "another pair of endings ties with the first, in this ranking or in the potential's alone, so its values could have come first"], "bonding": "shortest distance across 2.33 Å (Si–Fe, the film's atom first); contacts within 1.17 times their covalent radii and 0.7 Å of both atoms' shortest: Si–Fe 9.8 per nm² at 2.33–2.66 Å, Y–N 3.3 per nm² at 2.37–2.84 Å, Y–Fe 11.5 per nm² at 2.70–3.21 Å", "magnetism": ["bulk Fe₄N is ferromagnetic, with 2.7 to 3.1 µB on Fe and 10.9 µB for each formula unit, which came lowest from 6 collinear starts in VASP's r²SCAN before it was relaxed, by 132 meV for each magnetic atom; longer and non-collinear orders weren't tried, and the real crystal's may differ", "in our DFT code's spheres, which differ from VASP's, its magnetic atoms nearest the interface have 2.2 to 3.0 µB on Fe, against 2.7 to 2.9 µB on Fe at the bare face; inside the slab they have 2.5 to 3.1 µB on Fe", "with spins started as in the bulk, the joined cell has 164.6 µB, and its parts 168.8"], "moments_of_the_structures_atoms_bohr_magnetons": [2.93, 3.19, 2.59, 0.09, 2.54, 2.47, 3.11, 2.52, 0.08, 2.52, 2.52, 3.12, 2.52, 0.07, 2.5, 2.51, 3.1, 2.47, 0.07, 2.5, 2.5, 2.98, 2.58, 0.07, 2.34, 2.93, 3.19, 2.59, 0.09, 2.53, 2.47, 3.11, 2.52, 0.08, 2.5, 2.52, 3.12, 2.5, 0.07, 2.59, 2.41, 3.07, 2.52, 0.06, 2.55, 2.56, 3.01, 2.32, 0.06, 2.19, 2.93, 3.19, 2.59, 0.09, 2.54, 2.47, 3.11, 2.52, 0.08, 2.51, 2.51, 3.12, 2.5, 0.07, 2.49, 2.51, 3.13, 2.49, 0.07, 2.43, 2.47, 2.88, 2.5, 0.04, 2.28, -0.0, 0.01, 0.01, 0.0, 0.0, -0.0, 0.0, -0.0, 0.0, -0.01, -0.01, 0.0, 0.01, 0.0, -0.01, -0.0, 0.0, -0.09, -0.1, -0.02, -0.0, 0.01, 0.0, 0.0, 0.0, 0.0, -0.0, 0.0, -0.0, 0.0, 0.0, 0.0, 0.0, 0.01, -0.01, -0.0, -0.01, -0.1, -0.05, 0.01], "structure": {"cell_A": [[3.789, 5.359, 0.0], [-7.579, 5.359, 0.0], [0.0, 0.0, 40.32]], "symbols": "Fe Fe Fe N Fe Fe Fe Fe N Fe Fe Fe Fe N Fe Fe Fe Fe N Fe Fe Fe Fe N Fe Fe Fe Fe N Fe Fe Fe Fe N Fe Fe Fe Fe N Fe Fe Fe Fe N Fe Fe Fe Fe N Fe Fe Fe Fe N Fe Fe Fe Fe N Fe Fe Fe Fe N Fe Fe Fe Fe N Fe Fe Fe Fe N Fe Si Y Y Si Si Y Y Si Si Y Y Si Si Y Y Si Si Y Y Si Si Y Y Si Si Y Y Si Si Y Y Si Si Y Y Si Si Y Y Si", "substrate_atoms": 75, "positions_from_the_learned_potential_A": [[-1.89, 9.38, 6.85], [-3.79, 5.36, 8.19], [-3.79, 8.04, 8.19], [-1.89, 8.04, 8.19], [-1.89, 6.7, 9.53], [-1.89, 9.38, 9.53], [-3.79, 8.04, 10.87], [-3.79, 5.36, 10.87], [-1.89, 5.36, 10.87], [-1.89, 9.38, 12.21], [-1.89, 6.7, 12.21], [-3.79, 5.36, 13.55], [-3.79, 8.04, 13.55], [-1.89, 8.04, 13.55], [-1.89, 6.7, 14.89], [-1.89, 9.38, 14.89], [-3.79, 8.04, 16.23], [-3.79, 5.36, 16.23], [-1.89, 5.36, 16.23], [-1.89, 9.38, 17.57], [-1.89, 6.7, 17.57], [-3.79, 5.36, 18.91], [-3.79, 8.04, 18.91], [-1.89, 8.04, 18.91], [-1.89, 9.38, 20.25], [1.89, 4.02, 6.85], [0.0, 0.0, 8.19], [-0.0, 2.68, 8.19], [1.89, 2.68, 8.19], [-5.68, 6.7, 9.53], [1.89, 4.02, 9.53], [-0.0, 2.68, 10.87], [0.0, 0.0, 10.87], [-5.68, 5.36, 10.87], [1.89, 4.02, 12.21], [-5.68, 6.7, 12.21], [0.0, 0.0, 13.55], [-0.0, 2.68, 13.55], [1.89, 2.68, 13.55], [-5.68, 6.7, 14.89], [1.89, 4.02, 14.89], [-0.0, 2.68, 16.23], [0.0, 0.0, 16.23], [-5.68, 5.36, 16.23], [1.89, 4.02, 17.57], [-5.68, 6.7, 17.57], [0.0, 0.0, 18.91], [-0.0, 2.68, 18.91], [1.89, 2.68, 18.91], [1.89, 4.02, 20.25], [-1.89, 4.02, 6.85], [-0.0, 5.36, 8.19], [0.0, 8.04, 8.19], [-1.89, 2.68, 8.19], [1.89, 6.7, 9.53], [-1.89, 4.02, 9.53], [0.0, 8.04, 10.87], [-0.0, 5.36, 10.87], [1.89, 5.36, 10.87], [-1.89, 4.02, 12.21], [1.89, 6.7, 12.21], [-0.0, 5.36, 13.55], [0.0, 8.04, 13.55], [-1.89, 2.68, 13.55], [1.89, 6.7, 14.89], [-1.89, 4.02, 14.89], [0.0, 8.04, 16.23], [-0.0, 5.36, 16.23], [1.89, 5.36, 16.23], [-1.89, 4.02, 17.57], [1.89, 6.7, 17.57], [-0.0, 5.36, 18.91], [0.0, 8.04, 18.91], [-1.89, 2.68, 18.91], [-1.89, 4.02, 20.25], [-6.21, 6.64, 33.47], [-3.29, 6.0, 33.23], [-0.18, 3.8, 32.61], [-4.9, 8.44, 32.55], [-3.62, 7.32, 30.68], [-6.43, 6.65, 30.5], [2.29, 4.47, 29.89], [-0.53, 3.83, 29.7], [0.74, 2.66, 27.93], [-3.96, 7.36, 27.75], [-6.62, 5.19, 27.13], [1.94, 4.53, 26.95], [-4.37, 8.73, 25.2], [0.39, 2.71, 24.94], [-4.1, 5.89, 24.38], [-6.96, 5.26, 24.2], [-0.0, 4.13, 21.79], [-4.41, 8.52, 22.28], [0.38, 1.19, 21.53], [-4.25, 5.7, 21.27], [-0.52, 6.64, 33.47], [2.39, 6.0, 33.23], [-2.08, 9.16, 32.61], [-3.0, 3.08, 32.55], [-1.72, 1.96, 30.68], [-0.75, 6.65, 30.5], [-3.4, 4.47, 29.89], [-2.42, 9.19, 29.7], [-1.16, 8.02, 27.93], [-2.07, 2.0, 27.75], [-0.93, 5.19, 27.13], [-3.74, 4.53, 26.95], [-2.43, 3.36, 25.26], [-1.48, 8.04, 25.03], [1.54, 5.82, 24.19], [-1.25, 5.24, 24.17], [-5.54, 4.06, 22.58], [-2.79, 3.3, 22.49], [-1.63, 6.68, 21.22], [1.25, 6.23, 20.91]], "relaxed_positions_A": [[-1.89, 9.38, 6.85], [-3.79, 5.36, 8.19], [-3.79, 8.04, 8.19], [-1.89, 8.04, 8.19], [-1.89, 6.7, 9.53], [-1.89, 9.38, 9.53], [-3.79, 8.04, 10.87], [-3.79, 5.36, 10.87], [-1.89, 5.36, 10.87], [-1.89, 9.38, 12.21], [-1.89, 6.7, 12.21], [-3.79, 5.36, 13.55], [-3.79, 8.04, 13.55], [-1.89, 8.04, 13.55], [-1.9, 6.72, 14.91], [-1.87, 9.37, 14.91], [-3.75, 7.97, 16.29], [-3.78, 5.33, 16.27], [-1.9, 5.39, 16.25], [-1.87, 9.24, 17.57], [-1.88, 6.71, 17.68], [-3.54, 5.28, 19.03], [-3.8, 7.94, 19.06], [-1.83, 8.01, 19.09], [-1.87, 9.7, 19.96], [1.89, 4.02, 6.85], [0.0, 0.0, 8.19], [0.0, 2.68, 8.19], [1.89, 2.68, 8.19], [-5.68, 6.7, 9.53], [1.89, 4.02, 9.53], [0.0, 2.68, 10.87], [0.0, 0.0, 10.87], [-5.68, 5.36, 10.87], [1.89, 4.02, 12.21], [-5.68, 6.7, 12.21], [0.0, 0.0, 13.55], [0.0, 2.68, 13.55], [1.89, 2.68, 13.55], [-5.63, 6.71, 14.97], [1.92, 4.01, 14.84], [-0.05, 2.6, 16.08], [0.03, -0.06, 16.2], [-5.66, 5.3, 16.29], [1.89, 3.78, 17.35], [-5.54, 6.44, 17.82], [-0.11, -0.24, 18.72], [0.05, 2.34, 18.5], [1.86, 2.56, 18.98], [1.61, 4.23, 19.71], [-1.89, 4.02, 6.85], [0.0, 5.36, 8.19], [0.0, 8.04, 8.19], [-1.89, 2.68, 8.19], [1.89, 6.7, 9.53], [-1.89, 4.02, 9.53], [0.0, 8.04, 10.87], [0.0, 5.36, 10.87], [1.89, 5.36, 10.87], [-1.89, 4.02, 12.21], [1.89, 6.7, 12.21], [0.0, 5.36, 13.55], [0.0, 8.04, 13.55], [-1.89, 2.68, 13.55], [1.87, 6.68, 14.87], [-1.96, 4.05, 14.86], [0.02, 7.98, 16.27], [-0.01, 5.3, 16.13], [1.9, 5.31, 16.19], [-1.87, 3.97, 17.49], [1.87, 6.61, 17.56], [0.01, 5.55, 18.65], [0.13, 8.11, 18.98], [-1.77, 2.63, 18.86], [-1.21, 4.05, 19.92], [-6.36, 6.89, 33.21], [-3.44, 6.24, 32.97], [-0.33, 4.04, 32.35], [-5.05, 8.68, 32.29], [-3.77, 7.56, 30.42], [-6.58, 6.9, 30.24], [2.14, 4.72, 29.63], [-0.68, 4.07, 29.44], [0.59, 2.9, 27.67], [-4.11, 7.6, 27.49], [-6.77, 5.44, 26.87], [1.79, 4.78, 26.69], [-4.48, 8.98, 24.91], [0.28, 2.98, 24.7], [-4.23, 6.14, 24.11], [-7.08, 5.53, 23.91], [-0.04, 4.32, 22.04], [-4.63, 8.98, 21.97], [0.34, 1.48, 21.12], [-4.43, 6.09, 21.17], [-0.67, 6.89, 33.21], [2.24, 6.24, 32.97], [-2.23, 9.4, 32.35], [-3.15, 3.32, 32.29], [-1.87, 2.2, 30.42], [-0.9, 6.9, 30.24], [-3.55, 4.72, 29.63], [-2.57, 9.43, 29.44], [-1.3, 8.26, 27.67], [-2.22, 2.25, 27.49], [-1.08, 5.44, 26.87], [-3.89, 4.78, 26.69], [-2.58, 3.59, 24.91], [-1.61, 8.29, 24.76], [1.4, 6.12, 24.03], [-1.4, 5.47, 23.91], [-5.7, 4.33, 22.3], [-2.93, 3.62, 21.98], [-1.69, 6.8, 21.13], [1.15, 6.16, 20.98]], "largest_force_eV_per_A": 0.066}, "run_times": ["structure search with the learned potential PET-MAD and D3 (115 atoms): 188 s on 16 vCPUs (Intel Xeon).", "r²SCAN+rVV10 relaxation of a slab in our DFT code, 11 runs (40 to 115 atoms): 43 to 4,412 s each on 16 vCPUs (AMD EPYC, Intel Xeon).", "r²SCAN+rVV10 single point of a slab in our DFT code, 3 runs (115 atoms): 412 to 556 s each on 60 vCPUs (AMD EPYC, Intel Xeon).", "r²SCAN+rVV10 single point of a slab in our DFT code, 4 runs (40 to 75 atoms): 33 to 339 s each on 16 vCPUs (Intel Xeon)."]}